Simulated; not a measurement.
{"material": "amorphous Sr₀.₇Al₀.₃O₁.₁₅ on GaN", "family": "amorphous insulators on GaN and silicon carbide", "design": {"channel": "GaN", "host": "Sr", "guest": "Al", "share": 0.3, "nitrogen": 0}, "what": "band alignment of amorphous Sr₀.₇Al₀.₃O₁.₁₅ on GaN(0001)", "method": "The line-up is the mean of 10 stacks in r²SCAN, and the insulator's edges are the median of 6 vibrating cells in dielectric-dependent PBE0. All were quenched with the learned potential PET-MAD. The channel's edges are HSE06's, with spin–orbit coupling. The code is our DFT code, but for the channel's lattice and spin–orbit shift and the permittivity, which are VASP's. The interfaces are abrupt, with no interlayer. A stack has a gap if r²SCAN gives it over 0.3 eV at its one k-point. The others are averaged in, and the barriers are unsound if they are the majority. VASP is version 6.6.1, in our patched build r9 for the channel, and our patched build r10 for the permittivity. Stacks and cells of the glass are tested by their structures, with limits of our own, and those that fail are left out of the means. A stack fails if no chain of bonds leads through its insulator, if it holds a molecule of N₂, or if it partly crystallised. A cell of the glass fails for either of the last two reasons, and also counts as partly crystallised if neighbouring cations' bond-order vectors q₆ overlap by over 0.5 on average. One with a bond between two anions is also run in r²SCAN on 2×2×2 k-points, and fails unless it has a gap of at least 0.5 eV there. Any that fail several tests are counted under only one. The method's own check against measurements was made without these tests. PET-MAD gives forces in two ways, as the gradient of its energy and by a quicker direct prediction, which needn't agree with it. The glass alone was quenched with the gradient. The stacks, and the glasses in the method's own check against measurements, were quenched with the direct forces. On average, the middles of the stacks' films are 88% as dense as the glass. The optical permittivity is from r²SCAN in VASP.", "check_against_measurements": {"summary": "Barriers for holes were compared with 18 photoemission values from three groups, mostly of simple oxides on GaN. A change of insulator within one group's values was 0.63 eV off, against 1.03 eV for predicting no change, but among the metal oxides alone it was hardly better than predicting no change. Barriers for electrons failed the same check (1.6 eV off, no better than no change), and oxynitrides, the interface's own dipole and the other properties are unchecked.", "properties": {"barrier for holes": {"bar": "missed, with an error in a change of 0.63 eV, where 0.5 was allowed and predicting no change gives 1.03", "least_change_taken_as_resolved": "0.65 eV"}}, "failed": {"barrier for electrons": "an error in a change of 1.63 eV, against a bar of 0.50 and 1.60 for predicting no change"}}, "known_limit": "Against 12 measured cases on GaN and SiC, ten of this method's conduction edges were within about 0.8 eV, as often high as low. MgO's was about 3 eV too low, and that of an oxide of Al and Ti 1.5 eV too high. So a change in the barrier for electrons between insulators was no better than predicting none.", "caveats": ["By our own rule, a cell is partly crystallised if its cations' strongest Bragg peak is over half a perfect crystal's. Glassy ones have 0.15 to 0.4 of it, and some lie between.", "The hybrid's gaps of these glasses can miss those of real films by about 2 eV either way. Silica's is 9.9 eV against a measured 8.9 (Afanas'ev and Stesmans, 2000), and MgO's barriers on GaN are 2.3 eV for holes and 0.1 for electrons, against a measured 1.2 and 2.8 (Supardan and colleagues, 2019)."], "percent_of_stacks_with_a_gap": 100.0, "channel_gap_ev": 3.154, "values": {"electron_barrier_ev": 1.539, "hole_barrier_ev": 0.626, "insulator_gap_ev": 5.319, "density_g_cm3": 4.021, "optical_permittivity": 3.022}, "standard_errors_of_sampling": {"electron_barrier_ev": 0.14, "hole_barrier_ev": 0.143, "insulator_gap_ev": 0.038, "density_g_cm3": 0.036, "optical_permittivity": 0.018}, "tests_of_the_structures": {"stacks": {"calculated": 10, "passed": 10}, "cells_of_the_glass": {"calculated": 6, "passed": 6}}, "definitions": "The barrier for holes is the channel's valence edge less the insulator's, and that for electrons is the insulator's conduction edge less the channel's. By our own rule, the glass's valence edge passes over one filled level for every 20 anions, which in oxides usually puts it 0.2 to 0.7 eV under the highest, and with nitrogen can put it further. Its conduction edge passes over up to as many empty levels that are spread over fewer than ten atoms.", "run_times": ["r²SCAN and HSE06 on the channel's crystal in our DFT code (4 atoms): 11 s on 16 vCPUs (Intel Xeon).", "melt and quench of the insulator on the channel with PET-MAD, 10 runs (291 atoms): 1,224 to 3,970 s each on 16 vCPUs (AMD EPYC).", "r²SCAN relaxation of the stack in our DFT code, 10 runs (381 atoms): 335 to 844 s each on 16 vCPUs (AMD EPYC, Intel Xeon).", "melt, quench and vibrations of the glass with PET-MAD, on its energy's gradient, 6 runs (114 atoms): 4,224 to 4,443 s each on 4 vCPUs (AMD EPYC).", "r²SCAN relaxation of the glass in our DFT code, 6 runs (114 atoms): 127 to 540 s each on 16 vCPUs (AMD EPYC, Intel Xeon).", "levels of the glass in our DFT code, once with HSE06 and twice with dielectric-dependent PBE0, 6 runs (114 atoms): 255 to 593 s each on 16 vCPUs (AMD EPYC, Intel Xeon)."]}